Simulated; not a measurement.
{"formula": "YAg3S3", "space_group": "R-3", "property": "Seebeck coefficient against doping and temperature", "of": {"carriers": "electrons"}, "method": {"name": "Boltzmann equation at a constant relaxation time, on r²SCAN's bands with spin–orbit coupling", "program": "The DFT code and BoltzTraP2 26.3.1", "known_error": "In our only tests with gaps over 1 eV in r²SCAN, on three oxides and TiCoSb, whose gaps reach 2.2 eV, it fell short of all 14 measured coefficients, typically by a third."}, "notes": ["BoltzTraP2 interpolated the bands from 189 k-points that symmetry leaves distinct, and misses further points near the edges by about 2 meV.", "Each mass is that of one parabolic band with as many electrons and the same conductivity or Seebeck coefficient.", "The values without an axis are for grains of all orientations side by side.", "While one sign of carrier conducts, the coefficient depends on how the relaxation time changes with energy, and not on its length. The second set of values has scattering in proportion to the density of states, which in doped crystals missed measurements by more, nearly always falling short, and sometimes had the wrong sign.", "Doping only moves the Fermi level in the static crystal's bands, which is crude at 10²¹ per cm³. Phonon drag and polarons are left out, and whether the crystal can be so doped or so heated isn't calculated.", "The remaining notes are on the crystal's structure and ground state.", "r²SCAN puts Cu's and Ag's filled d levels too high, so such a compound's gap is typically 0.6 to 1.1 eV too narrow, and can close."], "caution": "Some of these results are doubtful; see the notes after them.", "structure": {"cell": {"a": 7.231, "c": 19.926}, "sites": [["Ag", "18f", 0.0065, 0.2448, 0.1162], ["Y", "6c", 0, 0, 0.3368], ["S", "18f", 0.0065, 0.388, 0.9207]], "relaxed_in": "r²SCAN", "starting_structure": "a calculated one from the Alexandria database"}, "values": {"net_doping_per_cm3": [1e+18, 1e+19, 1e+20, 1e+21], "seebeck_coefficient_microvolt_per_K": {"300 K": [-380, -194, -77, -72], "600 K": [-522, -330, -181, -105], "900 K": [-635, -439, -262, -129]}, "seebeck_coefficient_with_scattering_by_density_of_states_microvolt_per_K": {"300 K": [-316, -134, -4, 21], "600 K": [-421, -227, -59, 13], "900 K": [-506, -310, -126, -21]}, "seebeck_coefficient_by_axis_microvolt_per_K": {"a": {"300 K": [-370, -183, -53, -112], "600 K": [-502, -311, -169, -141], "900 K": [-636, -441, -271, -161]}, "c": {"300 K": [-386, -201, -89, -58], "600 K": [-532, -340, -187, -89], "900 K": [-634, -438, -257, -112]}}, "conductivity_over_relaxation_time_1e18_per_ohm_m_s": {"300 K": [0.071, 0.68, 5.0, 21], "600 K": [0.049, 0.47, 3.7, 20], "900 K": [0.031, 0.31, 2.7, 18]}, "conductivity_over_relaxation_time_by_axis_1e18_per_ohm_m_s": {"a": {"300 K": [0.043, 0.4, 2.4, 8.3], "600 K": [0.026, 0.24, 1.7, 9.3], "900 K": [0.016, 0.15, 1.3, 9.5]}, "c": {"300 K": [0.13, 1.2, 10, 47], "600 K": [0.095, 0.92, 7.6, 41], "900 K": [0.062, 0.61, 5.5, 35]}}, "undoped_seebeck_coefficient_microvolt_per_K": {"900 K": -281}, "undoped_seebeck_coefficient_with_scattering_by_density_of_states_microvolt_per_K": {"900 K": -851}, "undoped_seebeck_coefficient_by_axis_microvolt_per_K": {"a": {"900 K": 138}, "c": {"900 K": -639}}, "undoped_conductivity_over_relaxation_time_1e18_per_ohm_m_s": {"900 K": 0.00019}, "undoped_conductivity_over_relaxation_time_by_axis_1e18_per_ohm_m_s": {"a": {"900 K": 0.00013}, "c": {"900 K": 0.00032}}, "undoped_carriers_of_each_sign_per_cm3": {"900 K": 4100000000000000.0}, "fermi_level_above_the_conduction_band_bottom_eV": {"300 K": [-0.05, 0.02, 0.15, 0.29], "600 K": [-0.17, -0.05, 0.09, 0.27], "900 K": [-0.35, -0.17, 0.02, 0.24]}, "conductivity_mass_in_electron_masses": {"300 K": [0.4, 0.41, 0.57, 1.3], "600 K": [0.58, 0.6, 0.76, 1.4], "900 K": [0.91, 0.92, 1.0, 1.6]}, "seebeck_mass_in_electron_masses": {"300 K": [0.41, 0.42, 0.58, 2.5], "600 K": [0.62, 0.65, 0.88, 1.9], "900 K": [1.0, 1.0, 1.2, 1.7]}, "highest_power_factor_over_relaxation_time_1e10_W_per_m_K2_s": {"300 K": 11, "600 K": 22, "900 K": 31}, "doping_at_that_power_factor_per_cm3": {"300 K": 9e+20, "600 K": 9e+20, "900 K": 8e+20}, "seebeck_coefficient_at_that_power_factor_microvolt_per_K": {"300 K": -74, "600 K": -112, "900 K": -144}, "with_a_coefficient_of_at_least_100_microvolt_per_K": {"highest_power_factor_over_relaxation_time_1e10_W_per_m_K2_s": {"300 K": 2.9}, "doping_at_that_power_factor_per_cm3": {"300 K": 3e+19}, "seebeck_coefficient_at_that_power_factor_microvolt_per_K": {"300 K": -124}}, "gap_of_these_bands_eV": 1.71}, "ground_state": {"method": "r²SCAN", "program": "dft", "energy_above_hull_meV_per_atom": 31, "magnetic_order": "none"}, "notes_on_the_results": {"notes": ["The bands have a gap of 1.71 eV, against a gap of 1.71 eV without spin–orbit coupling.", "Within 0.3 eV of their bottom, the conduction bands have minima at Γ (one valley).", "The undoped values hang on the gap, and the coefficient above all on the assumption that electrons and holes have the same relaxation time. At 900 K they hold only for a perfect crystal, since a real one's defects can outnumber so few carriers. At 900 K the coefficient can be tens of μV/K off, since the sums count no state over 18 kT from the Fermi level. At 300 and 600 K the gap is too wide for the sums to give them.", "The highest power factor is sought among the dopings of 10¹⁷ to 10²¹ per cm³ that give the coefficient the carriers' own sign, and leave the Fermi level within 0.5 eV of the gap. At 300 K its coefficient is under 100 μV/K in size, so the carriers' own conduction of heat would leave a poor thermoelectric.", "The remaining notes are on the crystal's structure and ground state.", "The crystal's relaxation moved far from the starting structure."]}, "run_times": {"this_property": ["r²SCAN+SOC single point with band energies, 3 runs (14 atoms, 50 k-points): from 19 s (bands at 23 k-points) to 64 s (bands at 121 k-points) on 16 vCPUs, summing to 2.0 min.", "BoltzTraP2, band interpolation and Boltzmann transport (14 atoms, 10 bands, 189 irreducible k-points): 3 s on 4 vCPUs (AMD EPYC).", "BoltzTraP2, band interpolation and search for valleys (14 atoms, 10 bands, 189 irreducible k-points): 2 s on 4 vCPUs (AMD EPYC).", "Together these used 32 vCPU-minutes."]}}